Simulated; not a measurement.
{"material": "amorphous Al₀.₆Si₀.₄O₁.₇ on InAs", "family": "amorphous insulators on silicon, germanium and other cubic channels", "design": {"channel": "InAs", "host": "Al", "guest": "Si", "share": 0.4, "nitrogen": 0}, "what": "one periodic stack of amorphous Al₀.₆Si₀.₄O₁.₇ and InAs(001), with two interfaces", "formula": "Al40In48As40O126Si27", "method": "A stack is periodic, with two abrupt interfaces on InAs(001), and has no native oxide, interlayer, hydrogen or fixed charge. Both of the channel's faces end in In. The insulator has just enough extra anions to take the electrons of the faces' cut bonds. The insulator was melted and quenched between the faces by the learned potential PET-MAD, with every mass set to 25 u, under restraints that keep the channel whole, its back bonds free of anions, the anions apart and the film unpolarised. Then r²SCAN relaxed it for up to about eight steps at one k-point, with the channel's inner planes held, and lined up the two sides by the potentials at their atoms. The insulator's edges are medians over 6 cells of the glass alone, which PET-MAD quenched and r²SCAN relaxed. They are from PBE0 with 1/ε∞ of exact exchange, in one snapshot of PET-MAD's zero-point and 300 K vibrations. The channel's edges are HSE06's at r²SCAN's lattice, with the valence edge raised as spin–orbit coupling raises r²SCAN's. The code is our DFT code, but for the channel's lattice and spin–orbit shift and the glass's ε∞, which are VASP's.", "check_against_measurements": {"summary": "This method failed its check, against internal photoemission from one group on 12 channels and photoemission from seven groups on silicon. Between channels, a change in the insulator's conduction edge over the channel's valence edge was 0.68 eV off (root mean square), where 0.5 was allowed and predicting no change gives 0.70. A change of insulator was 0.69 eV off for electrons, against 0.64, and 0.87 for holes, against 0.92. Without silica, both were about twice as far off as predicting no change. Against internal photoemission, the conduction edges of insulators other than silica lay 0.5 eV too low on silicon, on average, and 0.5 eV too high on germanium. Barriers for holes were 0.7 eV too high on average, and Al₂O₃'s and HfO₂'s on silicon 0.9 to 2.3 eV too high. Nine of the alloy channels weren't compared, SiGe among them. The channel's gap, which the barrier for electrons subtracts, is unchecked, as are the density, the permittivity and the bonds.", "properties": {}}, "caveats": ["The potential feels no long-range field, and it sets where the ions near the interface end up, and so the interface's dipole. Melting eight pairs again in r²SCAN moved their mean barriers by up to 0.7 eV, and the standard errors leave that out.", "A stack has a gap if r²SCAN gives it over 0.3 eV at its one k-point. The others are averaged in, and the mean is unsound if they are the majority.", "By our own rule, a cell is partly crystallised if its cations' strongest Bragg peak is over half a perfect crystal's. Glassy ones have 0.15 to 0.4 of it, and some lie between.", "The hybrid's gaps of these glasses can miss those of real films by about 2 eV either way. Silica's is 9.9 eV against a measured 8.9 (Afanas'ev and Stesmans, 2000)."], "against_photoemission": "This very pair wasn't compared. In the check's Al₂O₃ on InAs, the insulator's conduction edge over the channel's valence edge is 0.26 eV above one group's measured value, and the barrier for holes is 0.80 eV above what follows from that group's gap of the insulator. This design may miss by another amount.", "this_stack": {"electron_barrier_ev": 4.191, "hole_barrier_ev": 3.713, "r2scan_gap_at_one_k_point_ev": 1.056}, "mean_of_all_stacks": {"electron_barrier_ev": 4.294, "hole_barrier_ev": 3.61, "percent_with_a_gap": 100.0}, "partly_crystallised": false, "strongest_bragg_peak_of_the_cations": 0.201, "mean_atom_of_the_channel_faces": {"bonds_to_insulator_anions": 2.375, "bonds_to_insulator_cations": 0.5, "bonds_along_the_face": 0.0, "share_with_under_four_bonds": 0.0}, "largest_force_left_ev_angstrom": 0.107, "quench_ps": 13.8, "structure_from_learned_potential": {"lattice_angstrom": [[12.219, 0.0, 0.0], [0.0, 12.219, 0.0], [0.0, 0.0, 33.737]], "sites_fractional": [["In", 0.0266, 0.0234, 0.4382], ["In", 0.2467, 0.2623, 0.449], ["In", 0.0291, 0.5479, 0.4531], ["In", 0.2807, 0.7219, 0.445], ["In", 0.478, 0.9959, 0.4547], ["In", 0.734, 0.2496, 0.4538], ["In", 0.5195, 0.4304, 0.4564], ["In", 0.7914, 0.8042, 0.4499], ["As", 0.1164, 0.3908, 0.4087], ["As", 0.3714, 0.1299, 0.4064], ["As", 0.1396, 0.8606, 0.4072], ["As", 0.407, 0.5995, 0.4041], ["As", 0.638, 0.3649, 0.3995], ["As", 0.8747, 0.1361, 0.4032], ["As", 0.6222, 0.8837, 0.4096], ["As", 0.8727, 0.637, 0.4094], ["In", 0.0002, 0.2561, 0.3609], ["In", 0.2507, 0.9977, 0.3618], ["In", 0.0031, 0.7531, 0.3613], ["In", 0.2554, 0.5048, 0.3621], ["In", 0.4972, 0.2455, 0.3596], ["In", 0.7522, 0.0035, 0.3622], ["In", 0.5033, 0.7513, 0.3628], ["In", 0.7567, 0.5099, 0.3609], ["As", 0.125, 0.125, 0.3169], ["As", 0.375, 0.375, 0.3169], ["As", 0.125, 0.625, 0.3169], ["As", 0.375, 0.875, 0.3169], ["As", 0.625, 0.125, 0.3169], ["As", 0.875, 0.375, 0.3169], ["As", 0.625, 0.625, 0.3169], ["As", 0.875, 0.875, 0.3169], ["In", 0.0, 0.0, 0.2716], ["In", 0.25, 0.25, 0.2716], ["In", 0.0, 0.5, 0.2716], ["In", 0.25, 0.75, 0.2716], ["In", 0.5, 0.0, 0.2716], ["In", 0.75, 0.25, 0.2716], ["In", 0.5, 0.5, 0.2716], ["In", 0.75, 0.75, 0.2716], ["As", 0.125, 0.375, 0.2264], ["As", 0.375, 0.125, 0.2264], ["As", 0.125, 0.875, 0.2264], ["As", 0.375, 0.625, 0.2264], ["As", 0.625, 0.375, 0.2264], ["As", 0.875, 0.125, 0.2264], ["As", 0.625, 0.875, 0.2264], ["As", 0.875, 0.625, 0.2264], ["In", 0.0, 0.25, 0.1811], ["In", 0.25, 0.0, 0.1811], ["In", 0.0, 0.75, 0.1811], ["In", 0.25, 0.5, 0.1811], ["In", 0.5, 0.25, 0.1811], ["In", 0.75, 0.0, 0.1811], ["In", 0.5, 0.75, 0.1811], ["In", 0.75, 0.5, 0.1811], ["As", 0.125, 0.125, 0.1358], ["As", 0.375, 0.375, 0.1358], ["As", 0.125, 0.625, 0.1358], ["As", 0.375, 0.875, 0.1358], ["As", 0.625, 0.125, 0.1358], ["As", 0.875, 0.375, 0.1358], ["As", 0.625, 0.625, 0.1358], ["As", 0.875, 0.875, 0.1358], ["In", 0.0022, 0.0042, 0.0905], ["In", 0.2462, 0.2546, 0.0889], ["In", 0.0065, 0.4922, 0.0928], ["In", 0.2547, 0.746, 0.0937], ["In", 0.4964, 0.0083, 0.0921], ["In", 0.751, 0.2529, 0.0873], ["In", 0.5093, 0.4895, 0.0905], ["In", 0.7519, 0.7486, 0.0946], ["As", 0.1246, 0.3873, 0.0399], ["As", 0.3732, 0.1289, 0.046], ["As", 0.1452, 0.884, 0.052], ["As", 0.3751, 0.6173, 0.0491], ["As", 0.6392, 0.3901, 0.039], ["As", 0.8892, 0.1349, 0.0417], ["As", 0.642, 0.8873, 0.0519], ["As", 0.8837, 0.6275, 0.0529], ["In", 0.9959, 0.2757, 0.9907], ["In", 0.2755, 0.9846, 0.9995], ["In", 0.0097, 0.7588, 0.0151], ["In", 0.2189, 0.5515, 0.0], ["In", 0.5052, 0.248, 0.0037], ["In", 0.7861, 0.9756, 0.0038], ["In", 0.5056, 0.7592, 0.0187], ["In", 0.7838, 0.5295, 0.9959], ["Al", 0.7206, 0.4928, 0.8725], ["O", 0.1317, 0.8957, 0.595], ["O", 0.2669, 0.947, 0.881], ["O", 0.2683, 0.2304, 0.5159], ["Al", 0.1042, 0.1499, 0.8258], ["O", 0.0935, 0.4917, 0.5375], ["Al", 0.5141, 0.17, 0.5948], ["O", 0.1495, 0.0801, 0.7057], ["Si", 0.3684, 0.0094, 0.9028], ["Si", 0.7243, 0.2355, 0.7579], ["O", 0.5365, 0.7364, 0.6946], ["Al", 0.2276, 0.0891, 0.5095], ["O", 0.7994, 0.3935, 0.8472], ["O", 0.5714, 0.3042, 0.5999], ["Al", 0.4282, 0.0234, 0.6481], ["Al", 0.8484, 0.3276, 0.607], ["O", 0.4182, 0.1016, 0.8759], ["Al", 0.8486, 0.2059, 0.5363], ["O", 0.7748, 0.2073, 0.9598], ["Al", 0.3277, 0.1087, 0.7908], ["Si", 0.083, 0.1696, 0.7319], ["O", 0.5534, 0.7614, 0.9608], ["O", 0.1876, 0.6413, 0.8985], ["Si", 0.8313, 0.698, 0.9183], ["O", 0.1907, 0.9225, 0.5189], ["Al", 0.3624, 0.2241, 0.8597], ["O", 0.3344, 0.5858, 0.6581], ["Al", 0.8008, 0.3293, 0.9359], ["O", 0.8536, 0.2515, 0.6499], ["O", 0.9769, 0.9508, 0.5434], ["O", 0.9946, 0.2298, 0.8463], ["O", 0.1021, 0.5017, 0.6963], ["Si", 0.9288, 0.8715, 0.7673], ["Si", 0.4431, 0.8257, 0.7073], ["O", 0.2456, 0.1822, 0.8269], ["O", 0.7808, 0.6678, 0.962], ["O", 0.4395, 0.1978, 0.8091], ["O", 0.3793, 0.8405, 0.471], ["Al", 0.7391, 0.7786, 0.6243], ["O", 0.4687, 0.537, 0.5041], ["Al", 0.3265, 0.3526, 0.9415], ["O", 0.907, 0.8626, 0.7204], ["Si", 0.2848, 0.7039, 0.6599], ["O", 0.0451, 0.6967, 0.576], ["O", 0.8134, 0.8329, 0.9082], ["Si", 0.4659, 0.2449, 0.7653], ["O", 0.4231, 0.5441, 0.731], ["Si", 0.1235, 0.7718, 0.8034], ["Al", 0.7668, 0.0244, 0.8109], ["Al", 0.5365, 0.9113, 0.5687], ["O", 0.7756, 0.0688, 0.529], ["O", 0.7808, 0.8306, 0.5137], ["O", 0.4703, 0.6287, 0.5744], ["O", 0.4233, 0.4848, 0.8069], ["Al", 0.5625, 0.3191, 0.9088], ["Al", 0.8546, 0.9047, 0.6766], ["O", 0.3148, 0.7717, 0.6195], ["O", 0.2942, 0.4996, 0.9453], ["O", 0.6347, 0.6566, 0.5227], ["Al", 0.3339, 0.8977, 0.5146], ["Al", 0.0273, 0.9677, 0.9547], ["Si", 0.672, 0.1303, 0.9473], ["O", 0.6075, 0.472, 0.5639], ["Si", 0.4402, 0.8079, 0.9438], ["Si", 0.3609, 0.4808, 0.7648], ["Si", 0.9202, 0.3476, 0.856], ["O", 0.1506, 0.6991, 0.65], ["O", 0.414, 0.8454, 0.5542], ["Al", 0.1632, 0.7586, 0.5988], ["O", 0.453, 0.9135, 0.9155], ["O", 0.13, 0.0529, 0.9733], ["O", 0.0882, 0.1285, 0.7766], ["O", 0.0625, 0.852, 0.7729], ["O", 0.4709, 0.9374, 0.6849], ["O", 0.9663, 0.199, 0.7141], ["Al", 0.3006, 0.2777, 0.7137], ["O", 0.3834, 0.3474, 0.7544], ["O", 0.2578, 0.2771, 0.9779], ["Al", 0.93, 0.7057, 0.6051], ["O", 0.6864, 0.4005, 0.9163], ["O", 0.8441, 0.5566, 0.7862], ["O", 0.6127, 0.1866, 0.9105], ["Al", 0.7658, 0.6881, 0.7827], ["O", 0.3739, 0.1621, 0.7416], ["O", 0.5839, 0.9624, 0.5237], ["O", 0.3147, 0.4266, 0.547], ["O", 0.6502, 0.9457, 0.8075], ["Si", 0.6689, 0.7333, 0.6942], ["O", 0.1072, 0.8344, 0.8469], ["Si", 0.3603, 0.8501, 0.794], ["O", 0.7616, 0.4417, 0.6267], ["O", 0.3749, 0.3676, 0.6791], ["O", 0.8659, 0.2521, 0.4895], ["Al", 0.9857, 0.5428, 0.8079], ["O", 0.1533, 0.3064, 0.5762], ["Al", 0.0823, 0.5648, 0.6528], ["O", 0.3643, 0.0361, 0.5058], ["Al", 0.3677, 0.7212, 0.5749], ["O", 0.8732, 0.7735, 0.7922], ["O", 0.7282, 0.0057, 0.9406], ["O", 0.8806, 0.8238, 0.6322], ["Al", 0.0735, 0.1801, 0.5863], ["Si", 0.1031, 0.9545, 0.5547], ["O", 0.1257, 0.6829, 0.9767], ["Al", 0.8152, 0.5417, 0.6595], ["O", 0.5863, 0.1688, 0.5474], ["O", 0.0307, 0.6705, 0.4917], ["O", 0.7179, 0.6565, 0.6569], ["O", 0.1457, 0.4983, 0.6137], ["O", 0.2609, 0.215, 0.6672], ["O", 0.353, 0.3928, 0.4652], ["O", 0.084, 0.0535, 0.8681], ["Al", 0.63, 0.3253, 0.5482], ["O", 0.9367, 0.8957, 0.9858], ["O", 0.322, 0.7773, 0.697], ["O", 0.8873, 0.9849, 0.7867], ["O", 0.7881, 0.353, 0.7628], ["Si", 0.8595, 0.1665, 0.6853], ["Al", 0.1207, 0.4351, 0.7387], ["O", 0.5976, 0.1125, 0.9861], ["O", 0.371, 0.7054, 0.9264], ["O", 0.2866, 0.0155, 0.6458], ["Al", 0.0951, 0.7165, 0.9254], ["O", 0.7647, 0.296, 0.5642], ["O", 0.9414, 0.601, 0.6421], ["Al", 0.9825, 0.1597, 0.8964], ["Si", 0.815, 0.9642, 0.9044], ["O", 0.1608, 0.2886, 0.7322], ["Si", 0.1943, 0.0975, 0.6604], ["Al", 0.3277, 0.4933, 0.5014], ["O", 0.4429, 0.8362, 0.7553], ["Al", 0.7163, 0.7467, 0.5472], ["O", 0.3124, 0.9732, 0.7937], ["O", 0.965, 0.3997, 0.594], ["O", 0.55, 0.4899, 0.6553], ["O", 0.0668, 0.2152, 0.9349], ["Al", 0.6184, 0.435, 0.6172], ["O", 0.5894, 0.2631, 0.7541], ["O", 0.7849, 0.6122, 0.8863], ["O", 0.896, 0.9385, 0.4651], ["Si", 0.3063, 0.5999, 0.9102], ["O", 0.6439, 0.8258, 0.5862], ["O", 0.8408, 0.4969, 0.7073], ["Al", 0.8619, 0.9496, 0.5149], ["O", 0.5868, 0.5095, 0.8586], ["O", 0.361, 0.2467, 0.5886], ["O", 0.2304, 0.4829, 0.7672], ["O", 0.5007, 0.0189, 0.6004], ["O", 0.9617, 0.6867, 0.9206], ["O", 0.862, 0.0428, 0.6705], ["O", 0.1478, 0.1157, 0.4675], ["Si", 0.1387, 0.9289, 0.8767], ["O", 0.3164, 0.0676, 0.9429], ["O", 0.941, 0.1917, 0.5735], ["O", 0.6214, 0.3426, 0.4965], ["O", 0.7432, 0.1609, 0.7957], ["Al", 0.1228, 0.6332, 0.5294], ["O", 0.993, 0.4438, 0.7652], ["O", 0.2796, 0.2652, 0.9026], ["Si", 0.6418, 0.0788, 0.5172], ["Si", 0.4654, 0.4739, 0.8511], ["O", 0.0004, 0.4481, 0.847], ["O", 0.0968, 0.8745, 0.9207], ["O", 0.711, 0.8495, 0.6726], ["O", 0.4644, 0.3427, 0.8683], ["O", 0.4694, 0.1649, 0.6469], ["O", 0.8955, 0.2867, 0.9001], ["O", 0.4467, 0.8263, 0.8289], ["O", 0.236, 0.7018, 0.5559], ["O", 0.7994, 0.6923, 0.5841], ["O", 0.6531, 0.7068, 0.812], ["O", 0.8783, 0.4006, 0.9715], ["O", 0.6262, 0.1118, 0.4716], ["O", 0.236, 0.5986, 0.4892], ["O", 0.4705, 0.336, 0.9495], ["Al", 0.5831, 0.8262, 0.8133], ["Al", 0.2085, 0.175, 0.9448], ["Si", 0.0834, 0.4332, 0.5798], ["O", 0.143, 0.0861, 0.5546], ["O", 0.2554, 0.7677, 0.7949], ["Si", 0.5465, 0.5744, 0.5412], ["Si", 0.2797, 0.3044, 0.5551], ["O", 0.7995, 0.0259, 0.864], ["O", 0.0953, 0.1263, 0.6321], ["O", 0.9304, 0.0323, 0.9217], ["O", 0.7222, 0.696, 0.7338], ["Al", 0.3732, 0.27, 0.641], ["O", 0.3745, 0.8499, 0.9848], ["Al", 0.4315, 0.5053, 0.6809], ["O", 0.3753, 0.5364, 0.8774], ["O", 0.0738, 0.6506, 0.8075], ["O", 0.7559, 0.1832, 0.7157], ["Si", 0.8593, 0.4589, 0.7513]]}, "structure_after_r2scan": {"lattice_angstrom": [[12.219, 0.0, 0.0], [0.0, 12.219, 0.0], [0.0, 0.0, 33.737]], "sites_fractional": [["In", 0.0181, 0.0129, 0.4407], ["In", 0.2401, 0.25, 0.4478], ["In", 0.0434, 0.5399, 0.4576], ["In", 0.2737, 0.715, 0.4434], ["In", 0.4719, 0.9848, 0.4543], ["In", 0.7175, 0.2346, 0.455], ["In", 0.5116, 0.4182, 0.4579], ["In", 0.789, 0.7891, 0.4504], ["As", 0.1122, 0.3835, 0.4088], ["As", 0.3705, 0.1223, 0.4061], ["As", 0.1338, 0.8554, 0.4075], ["As", 0.4052, 0.5946, 0.4042], ["As", 0.6355, 0.3615, 0.401], ["As", 0.8705, 0.1295, 0.4047], ["As", 0.6206, 0.8745, 0.4103], ["As", 0.8791, 0.6257, 0.4112], ["In", 0.9945, 0.2501, 0.3616], ["In", 0.2465, 0.9932, 0.3622], ["In", 0.9972, 0.7473, 0.3617], ["In", 0.2513, 0.4997, 0.363], ["In", 0.495, 0.2436, 0.3603], ["In", 0.7482, 0.9982, 0.3631], ["In", 0.5005, 0.748, 0.3631], ["In", 0.7564, 0.5084, 0.3622], ["As", 0.125, 0.125, 0.3169], ["As", 0.375, 0.375, 0.3169], ["As", 0.125, 0.625, 0.3169], ["As", 0.375, 0.875, 0.3169], ["As", 0.625, 0.125, 0.3169], ["As", 0.875, 0.375, 0.3169], ["As", 0.625, 0.625, 0.3169], ["As", 0.875, 0.875, 0.3169], ["In", 0.0, 0.0, 0.2716], ["In", 0.25, 0.25, 0.2716], ["In", 0.0, 0.5, 0.2716], ["In", 0.25, 0.75, 0.2716], ["In", 0.5, 0.0, 0.2716], ["In", 0.75, 0.25, 0.2716], ["In", 0.5, 0.5, 0.2716], ["In", 0.75, 0.75, 0.2716], ["As", 0.125, 0.375, 0.2264], ["As", 0.375, 0.125, 0.2264], ["As", 0.125, 0.875, 0.2264], ["As", 0.375, 0.625, 0.2264], ["As", 0.625, 0.375, 0.2264], ["As", 0.875, 0.125, 0.2264], ["As", 0.625, 0.875, 0.2264], ["As", 0.875, 0.625, 0.2264], ["In", 0.0, 0.25, 0.1811], ["In", 0.25, 0.0, 0.1811], ["In", 0.0, 0.75, 0.1811], ["In", 0.25, 0.5, 0.1811], ["In", 0.5, 0.25, 0.1811], ["In", 0.75, 0.0, 0.1811], ["In", 0.5, 0.75, 0.1811], ["In", 0.75, 0.5, 0.1811], ["As", 0.125, 0.125, 0.1358], ["As", 0.375, 0.375, 0.1358], ["As", 0.125, 0.625, 0.1358], ["As", 0.375, 0.875, 0.1358], ["As", 0.625, 0.125, 0.1358], ["As", 0.875, 0.375, 0.1358], ["As", 0.625, 0.625, 0.1358], ["As", 0.875, 0.875, 0.1358], ["In", 0.9989, 0.0065, 0.0901], ["In", 0.2404, 0.2584, 0.0894], ["In", 0.9994, 0.499, 0.0932], ["In", 0.2558, 0.7448, 0.0934], ["In", 0.4909, 0.0114, 0.0915], ["In", 0.7521, 0.2509, 0.0869], ["In", 0.5067, 0.4905, 0.0901], ["In", 0.7467, 0.753, 0.0939], ["As", 0.1158, 0.3903, 0.0416], ["As", 0.3548, 0.1219, 0.0457], ["As", 0.1342, 0.8758, 0.0522], ["As", 0.3734, 0.6164, 0.0473], ["As", 0.63, 0.3796, 0.0386], ["As", 0.8911, 0.137, 0.0397], ["As", 0.6351, 0.8899, 0.0504], ["As", 0.8664, 0.6195, 0.0518], ["In", 0.0067, 0.2736, 0.9872], ["In", 0.2575, 0.9744, 0.9986], ["In", 0.9946, 0.7515, 0.0166], ["In", 0.2091, 0.5523, 0.0015], ["In", 0.4927, 0.2366, 0.0054], ["In", 0.7772, 0.9832, 0.0035], ["In", 0.505, 0.7585, 0.0162], ["In", 0.7719, 0.5098, 0.9951], ["Al", 0.6954, 0.4712, 0.8751], ["O", 0.1236, 0.8813, 0.5947], ["O", 0.2366, 0.926, 0.8793], ["O", 0.2623, 0.2217, 0.5167], ["Al", 0.0758, 0.1308, 0.8255], ["O", 0.0691, 0.4811, 0.5389], ["Al", 0.5096, 0.1497, 0.599], ["O", 0.1247, 0.0632, 0.7058], ["Si", 0.3399, 0.9867, 0.9007], ["Si", 0.6991, 0.2156, 0.7579], ["O", 0.5135, 0.7183, 0.6954], ["Al", 0.2244, 0.0811, 0.5102], ["O", 0.7702, 0.3726, 0.8479], ["O", 0.5632, 0.2844, 0.6025], ["Al", 0.41, 0.0063, 0.6509], ["Al", 0.8251, 0.3174, 0.609], ["O", 0.3882, 0.0773, 0.8725], ["Al", 0.8365, 0.1897, 0.5364], ["O", 0.7394, 0.184, 0.9617], ["Al", 0.3046, 0.0898, 0.7928], ["Si", 0.058, 0.153, 0.7319], ["O", 0.5319, 0.7436, 0.9568], ["O", 0.1611, 0.6233, 0.898], ["Si", 0.8059, 0.6781, 0.9184], ["O", 0.1838, 0.9038, 0.5181], ["Al", 0.3368, 0.2058, 0.8605], ["O", 0.3117, 0.5666, 0.661], ["Al", 0.7762, 0.3044, 0.9387], ["O", 0.8301, 0.2282, 0.6479], ["O", 0.9735, 0.9345, 0.5411], ["O", 0.9644, 0.2093, 0.8455], ["O", 0.0772, 0.4795, 0.6972], ["Si", 0.9043, 0.8471, 0.7683], ["Si", 0.4222, 0.808, 0.71], ["O", 0.2178, 0.1633, 0.8269], ["O", 0.754, 0.6465, 0.9614], ["O", 0.4147, 0.1822, 0.8104], ["O", 0.3743, 0.8305, 0.4703], ["Al", 0.7179, 0.7603, 0.626], ["O", 0.4546, 0.525, 0.5047], ["Al", 0.2947, 0.3336, 0.943], ["O", 0.8823, 0.8372, 0.7213], ["Si", 0.2655, 0.686, 0.6624], ["O", 0.025, 0.6859, 0.5801], ["O", 0.7876, 0.8123, 0.9077], ["Si", 0.4417, 0.2272, 0.7667], ["O", 0.4035, 0.5265, 0.7335], ["Si", 0.0984, 0.7482, 0.804], ["Al", 0.7414, 0.0004, 0.8101], ["Al", 0.5202, 0.8935, 0.5707], ["O", 0.7637, 0.0514, 0.5298], ["O", 0.7724, 0.8136, 0.5151], ["O", 0.4534, 0.6139, 0.5756], ["O", 0.396, 0.4673, 0.8093], ["Al", 0.5345, 0.304, 0.9109], ["Al", 0.8298, 0.8866, 0.6788], ["O", 0.2977, 0.752, 0.6215], ["O", 0.2648, 0.4808, 0.9459], ["O", 0.622, 0.638, 0.5248], ["Al", 0.3264, 0.8854, 0.5142], ["Al", 0.0029, 0.9516, 0.9538], ["Si", 0.6375, 0.1087, 0.9461], ["O", 0.5866, 0.453, 0.5656], ["Si", 0.4148, 0.79, 0.944], ["Si", 0.338, 0.4634, 0.7667], ["Si", 0.8899, 0.3248, 0.8572], ["O", 0.1314, 0.6823, 0.6521], ["O", 0.3976, 0.8283, 0.5552], ["Al", 0.1475, 0.7445, 0.6017], ["O", 0.4225, 0.8895, 0.9127], ["O", 0.1073, 0.0362, 0.9707], ["O", 0.0571, 0.111, 0.7763], ["O", 0.0378, 0.8261, 0.7725], ["O", 0.4503, 0.9208, 0.6883], ["O", 0.9428, 0.1847, 0.7128], ["Al", 0.2774, 0.2607, 0.7154], ["O", 0.3604, 0.3305, 0.7558], ["O", 0.2102, 0.2591, 0.9759], ["Al", 0.9096, 0.691, 0.6088], ["O", 0.6625, 0.3799, 0.919], ["O", 0.8181, 0.5356, 0.788], ["O", 0.5816, 0.1701, 0.9095], ["Al", 0.7386, 0.6665, 0.7848], ["O", 0.35, 0.1445, 0.7431], ["O", 0.5712, 0.9436, 0.526], ["O", 0.2923, 0.4209, 0.5452], ["O", 0.6268, 0.92, 0.8042], ["Si", 0.6458, 0.7151, 0.696], ["O", 0.0773, 0.8117, 0.8467], ["Si", 0.3352, 0.8308, 0.7958], ["O", 0.7412, 0.4285, 0.6285], ["O", 0.3532, 0.3503, 0.6812], ["O", 0.8501, 0.2373, 0.4895], ["Al", 0.9586, 0.5213, 0.8105], ["O", 0.1368, 0.2942, 0.5751], ["Al", 0.0624, 0.5477, 0.6547], ["O", 0.3576, 0.0238, 0.5059], ["Al", 0.3489, 0.7043, 0.5762], ["O", 0.8478, 0.7503, 0.7935], ["O", 0.6977, 0.9869, 0.9388], ["O", 0.8585, 0.8082, 0.6344], ["Al", 0.0646, 0.1627, 0.5851], ["Si", 0.0985, 0.9389, 0.5538], ["O", 0.1053, 0.6733, 0.9766], ["Al", 0.7944, 0.5265, 0.6624], ["O", 0.5753, 0.1489, 0.5505], ["O", 0.0153, 0.6636, 0.4952], ["O", 0.6962, 0.6387, 0.6586], ["O", 0.1228, 0.4835, 0.6145], ["O", 0.2419, 0.1972, 0.6687], ["O", 0.3448, 0.3817, 0.4636], ["O", 0.0536, 0.0316, 0.8665], ["Al", 0.6161, 0.3062, 0.5503], ["O", 0.9157, 0.8836, 0.9866], ["O", 0.3007, 0.7612, 0.6991], ["O", 0.8633, 0.9617, 0.7865], ["O", 0.7638, 0.3319, 0.7641], ["Si", 0.8355, 0.1494, 0.6854], ["Al", 0.0956, 0.4167, 0.7404], ["O", 0.5599, 0.0911, 0.9839], ["O", 0.3368, 0.6872, 0.9319], ["O", 0.2688, 0.9983, 0.6477], ["Al", 0.0692, 0.6986, 0.9256], ["O", 0.7532, 0.2795, 0.5648], ["O", 0.9208, 0.584, 0.6445], ["Al", 0.9513, 0.1363, 0.895], ["Si", 0.7858, 0.9435, 0.9039], ["O", 0.1365, 0.2707, 0.7328], ["Si", 0.1752, 0.0806, 0.6615], ["Al", 0.3134, 0.4824, 0.4992], ["O", 0.4224, 0.8134, 0.7581], ["Al", 0.7033, 0.731, 0.5482], ["O", 0.2883, 0.954, 0.7927], ["O", 0.9461, 0.3768, 0.5944], ["O", 0.5264, 0.4732, 0.6565], ["O", 0.0422, 0.1947, 0.9299], ["Al", 0.5975, 0.4187, 0.6191], ["O", 0.5647, 0.2444, 0.7543], ["O", 0.761, 0.5923, 0.8858], ["O", 0.883, 0.929, 0.4655], ["Si", 0.2784, 0.5824, 0.9119], ["O", 0.6272, 0.8074, 0.5874], ["O", 0.8169, 0.4765, 0.7092], ["Al", 0.8526, 0.9339, 0.5161], ["O", 0.5623, 0.4866, 0.8605], ["O", 0.3439, 0.2455, 0.5905], ["O", 0.2074, 0.4653, 0.7671], ["O", 0.4869, 0.9997, 0.6036], ["O", 0.9364, 0.6661, 0.9208], ["O", 0.8372, 0.0242, 0.6721], ["O", 0.1453, 0.1041, 0.4675], ["Si", 0.1083, 0.9077, 0.876], ["O", 0.2918, 0.0488, 0.9405], ["O", 0.9378, 0.1622, 0.5677], ["O", 0.6037, 0.323, 0.4987], ["O", 0.7183, 0.1363, 0.7941], ["Al", 0.0924, 0.6247, 0.5362], ["O", 0.9682, 0.4237, 0.767], ["O", 0.2559, 0.245, 0.9031], ["Si", 0.6299, 0.0596, 0.5197], ["Si", 0.4392, 0.4565, 0.8534], ["O", 0.9714, 0.4256, 0.8491], ["O", 0.0674, 0.8559, 0.9199], ["O", 0.6872, 0.8311, 0.6741], ["O", 0.4353, 0.3256, 0.8701], ["O", 0.45, 0.1486, 0.6483], ["O", 0.8619, 0.2591, 0.9001], ["O", 0.4208, 0.8094, 0.831], ["O", 0.2164, 0.6811, 0.558], ["O", 0.7823, 0.6747, 0.586], ["O", 0.6225, 0.6839, 0.8123], ["O", 0.8639, 0.3789, 0.97], ["O", 0.6132, 0.0945, 0.474], ["O", 0.2191, 0.5825, 0.4831], ["O", 0.4396, 0.3183, 0.9513], ["Al", 0.5549, 0.8048, 0.8129], ["Al", 0.1804, 0.152, 0.9414], ["Si", 0.0632, 0.4162, 0.5805], ["O", 0.1419, 0.0696, 0.5548], ["O", 0.2307, 0.748, 0.7959], ["Si", 0.5304, 0.5586, 0.543], ["Si", 0.2655, 0.2977, 0.5557], ["O", 0.7722, 0.0026, 0.8627], ["O", 0.0807, 0.1103, 0.6313], ["O", 0.9011, 0.0122, 0.9213], ["O", 0.6984, 0.6759, 0.7354], ["Al", 0.3536, 0.2542, 0.6427], ["O", 0.3623, 0.8415, 0.9856], ["Al", 0.41, 0.487, 0.6836], ["O", 0.3538, 0.5255, 0.8795], ["O", 0.0502, 0.6261, 0.8076], ["O", 0.7303, 0.17, 0.7145], ["Si", 0.8346, 0.4383, 0.7535]]}, "definitions": "The barrier for holes is the channel's valence edge less the insulator's, and that for electrons is the insulator's conduction edge less the channel's. By our own rule, the glass's valence edge passes over one filled level for every 20 anions, which in oxides usually puts it 0.2 to 0.7 eV under the highest, and with nitrogen can put it further. Its conduction edge passes over up to as many empty levels that are spread over fewer than ten atoms.", "run_times": ["r²SCAN and HSE06 on the channel's crystal in our DFT code (8 atoms): 52 s on 16 vCPUs (AMD EPYC).", "melt, quench and vibrations of the glass with PET-MAD, 6 runs (116 atoms): 2,317 to 2,415 s each on 4 vCPUs (AMD EPYC).", "r²SCAN relaxation of the glass in our DFT code, 6 runs (116 atoms): 118 to 211 s each on 16 vCPUs (AMD EPYC, Intel Xeon).", "levels of the glass in our DFT code, once with HSE06 and twice with dielectric-dependent PBE0, 6 runs (116 atoms): 167 to 314 s each on 16 vCPUs (AMD EPYC, Intel Xeon).", "melt and quench of the insulator on the channel with PET-MAD, 10 runs (281 atoms): 688 to 1,924 s each on 16 vCPUs (AMD EPYC, Intel Xeon).", "r²SCAN relaxation of the stack in our DFT code, 10 runs (281 atoms): 250 to 526 s each on 16 vCPUs (AMD EPYC, Intel Xeon)."]}